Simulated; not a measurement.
{"material": "amorphous Al₃O₃N", "defect": "Eu in place of Al", "method": "These results are calculated by density functional theory, in the hybrid HSE06 unless a key names another functional. The film is modelled by 6 periodic cells, with no surface, which were chosen from 12 for a low energy and a wide gap. First the learned potential PET-MAD-S 1.6 quenched them from the melt at about 60 K/ps, with springs to keep hot anions from pairing. r²SCAN then aged each by keeping whichever of over 100 local disturbances lowered it, and r²SCAN+rVV10 relaxed it to zero stress. Plain r²SCAN then relaxed its atoms once more. Each site is a random Al atom of a cell. The film only relaxes about the defect, and isn't melted or annealed with it, so an impurity that was there during growth may be bonded otherwise. Our plane-wave PAW DFT code relaxed each charge at fixed volume and spin, first in r²SCAN (500 eV) from distorted starts and from the neighbouring charges' structures, and then in HSE06 (450 eV) from the best of those, at the k-point (¼, ¼, ¼), with Γ too for the band edges. Spin–orbit coupling and zero-point motion are left out. Charged cells have Kumagai and Oba's correction, and vertical levels that of Gake et al., both in our own code, with the film's dielectric constants from perturbation theory in r²SCAN, at Γ in one to three of its cells.", "known_error": "In our tests, mostly on vacancies, H and main-group guests in oxides and nitrides, a site's thermodynamic level in HSE06 moved by 0.05 eV in VASP at the same structures (root mean square), by 0.2 in a cell four times as large, and by 0.2 with 60% more starts, which moved a mean of six sites by 0.1. Most hardly moved, and a few by 1 eV or more. Those starts moved HSE06's vertical levels by 0.4 eV, and formation energies in both HSE06 and r²SCAN by 0.2, apart from two sites in Si₃N₄. Where we compared them, HSE06's gaps of such cells lay from about 1.5 eV under measured ones (SiO₂ and AlN) to about 1 over (Nb₂O₅), so whether a level near an edge is in a real film's gap isn't settled.", "check_against_measurements": "We found no measured level of an identified defect in an amorphous nitride. In HSE06, eleven vertical levels in amorphous oxides were 0.9 eV from measured absorption, photoemission and detrapping energies (root mean square), which misses our bar of 0.6, though an absorption also has the attraction that these leave out. The error in a change was 1.2 eV, against 2.1 for predicting none. HSE06's thermodynamic levels in two silicate glasses failed against redox potentials in melts: under 80% of pairs were in order, and changes were worse than predicting none. A melt compensates each charge and these cells don't, and the errors follow the defect's charge, by about 1 eV for each unit.", "warnings": ["Where a relaxed state has an unpaired hole on the film's anions, its spin was only tried parallel to the 4f shell's."], "definitions": "A level is the Fermi level at which two relaxed charges are equal in energy, whatever barrier lies between them. A vertical level keeps the atoms of its first charge, and has no attraction between electron and hole. Each method's edges are its own highest filled and lowest empty levels of the same cell with nothing added. They can be tail states, and they and the film's own traps can lie on the miscoordinated atoms that a fast quench leaves. U is the level at which a charge gains an electron less that at which it loses one. It is given only at sites where every carrier is on or beside the defect, and the spin on the Eu changes in both steps with no bond between anions made or broken, so its mean needn't be the difference of the mean levels. A carrier counts as spread if under about half of it lies in a sphere of 15 atoms' volume. So small a cell can't hold a shallow, hydrogen-like state. A state with no unpaired electron is spin-restricted. Each method has its own state of each charge, which is the lowest that it found, except that one with a spread carrier has to be 0.7 eV lower to count, and one with a carrier trapped elsewhere 0.5 eV. Charges that weren't tried can be lower, as the film itself can trap further carriers. A bond is any contact within 0.45 Å of the covalent radii's sum that no third atom bridges at over 80°. Formation energies have the Fermi level at the method's own valence edge, and exchange atoms with distorted bcc Eu and fcc Al. They leave out what the glass itself gained, where undoing the defect shows a gain. If the Eu held all the change, its formal valence would be the charge plus 3. An atom's spin or share is that in its Voronoi cell.", "charges_tried": ["+1", "0", "−1"], "site": "1 of 6", "place_angstrom": [0.38, 3.56, 1.07], "bonds_of_the_Al_that_was_there_in_r2scan": "N at 1.80, O at 1.81, O at 1.82, N at 1.84 Å", "the_host_cells_atoms_by_number_of_bonds_in_r2scan": {"Al": {"4": 28, "5": 18, "6": 2}, "N": {"4": 16}, "O": {"3": 42, "4": 6}}, "structure_before_relaxing_made_from_the_r2scan_host": {"lattice_angstrom": [[10.774, 0.157, -0.122], [0.156, 10.521, -0.106], [-0.125, -0.107, 10.393]], "positions_angstrom": {"Al1": [5.99, 8.97, 6.45], "Al2": [10.01, 6.45, 3.83], "Al3": [9.03, 1.43, 5.79], "Al4": [8.91, 4.78, 9.29], "Al5": [5.64, 1.36, 5.29], "Al6": [7.68, 0.82, 0.96], "Al7": [2.91, 2.69, 2.61], "Al8": [1.27, 5.14, 8.08], "Al9": [4.89, 2.21, 9.53], "Al10": [9.44, 9.03, 2.05], "Al11": [3.37, 8.53, 4.75], "Al12": [6.07, 7.65, 3.89], "Al13": [5.68, 3.26, 1.41], "Al14": [7.52, 6.14, 5.97], "Al15": [10.36, 1.23, 1.78], "Al16": [0.39, 3.53, 4.42], "Al17": [7.42, 10.26, 3.69], "Al18": [6.94, 5.5, 3.08], "Al19": [7.24, 8.26, 1.04], "Al20": [1.81, 1.63, 10.02], "Al21": [9.11, 9.63, 8.13], "Al22": [4.69, 8.65, 9.72], "Al23": [5.06, 0.33, 1.96], "Al24": [8.85, 3.89, 2.1], "Al25": [1.78, 0.96, 4.71], "Al26": [5.54, 5.31, 9.24], "Al27": [4.84, 6.03, 6.11], "Al28": [10.25, 7.15, 7.22], "Al29": [6.33, 3.28, 6.9], "Al30": [2.38, 6.76, 10.2], "Al31": [2.74, 8.06, 7.6], "Al32": [7.39, 7.44, 8.73], "Al33": [1.24, 9.18, -0.06], "Al34": [1.91, 7.12, 2.56], "Al35": [1.87, 6.08, 5.5], "Al36": [10.3, 6.59, 0.78], "Al37": [6.49, 0.01, 8.87], "Al38": [3.19, 3.37, 5.77], "Al39": [1.0, 2.23, 6.86], "Al40": [0.56, 10.11, 7.22], "Al41": [9.68, 1.63, 9.02], "Al42": [9.36, 4.03, 6.96], "Al43": [2.33, 10.33, 2.22], "Al44": [8.98, 8.81, 5.14], "Al45": [3.57, 0.42, 7.5], "Al46": [3.39, 4.56, 0.68], "Al47": [4.64, 7.42, 1.71], "N48": [1.4, 6.79, 7.15], "N49": [10.15, 3.0, 5.73], "N50": [7.06, 8.84, 4.82], "N51": [2.11, 2.83, 4.29], "N52": [2.14, 3.19, 0.93], "N53": [9.74, 4.83, 0.56], "N54": [3.16, 6.29, 1.48], "N55": [6.66, 8.75, 9.76], "N56": [10.15, 5.36, 7.97], "N57": [4.9, 3.92, 10.24], "N58": [5.91, 1.47, 0.71], "N59": [2.81, 8.33, 9.42], "N60": [6.42, 7.02, 2.15], "N61": [4.21, 7.85, 6.32], "N62": [7.74, 9.84, 1.96], "N63": [6.2, 5.98, 4.72], "O64": [4.31, 3.71, 2.37], "O65": [7.42, 9.76, 7.37], "O66": [1.89, 8.7, 1.81], "O67": [4.75, -0.51, 8.6], "O68": [4.79, 9.22, 1.15], "O69": [10.84, 9.83, 8.81], "O70": [1.8, 3.84, 6.99], "O71": [7.35, 5.7, 9.3], "O72": [8.72, 5.33, 3.31], "O73": [2.31, 5.14, 9.49], "O74": [9.72, 8.23, 3.62], "O75": [10.38, 10.09, 1.11], "O76": [4.94, 2.91, 5.73], "O77": [0.61, 7.18, 10.34], "O78": [9.13, 6.86, 5.64], "O79": [7.71, 4.49, 6.58], "O80": [4.86, 6.79, 9.92], "O81": [5.05, 10.56, 6.09], "O82": [8.79, 0.1, 4.65], "O83": [4.45, 8.07, 3.44], "O84": [2.8, 10.04, 4.12], "O85": [5.85, 0.78, 3.61], "O86": [10.16, 8.96, 6.5], "O87": [1.85, 0.24, 0.53], "O88": [3.33, 1.58, 9.03], "O89": [7.06, 4.02, 2.12], "O90": [2.33, 9.75, 7.17], "O91": [3.51, 1.04, 2.34], "O92": [2.07, 7.37, 4.32], "O93": [0.46, 5.27, 4.8], "O94": [2.72, 1.62, 6.4], "O95": [0.7, 1.71, 8.53], "O96": [9.4, 0.74, 7.43], "O97": [7.26, 1.95, 5.84], "O98": [10.54, 3.45, 2.64], "O99": [5.31, 4.86, 7.5], "O100": [0.86, 0.83, 3.06], "O101": [0.33, 6.33, 2.46], "O102": [8.96, 7.67, 1.02], "O103": [6.68, 7.24, 7.11], "O104": [3.39, 5.18, 5.51], "O105": [10.62, 2.14, 0.23], "O106": [0.5, 0.65, 5.9], "O107": [8.19, 0.52, 9.65], "O108": [8.87, 3.16, 8.53], "O109": [6.04, 1.97, 8.24], "O110": [8.69, 1.96, 1.89], "O111": [9.06, 7.84, 8.43], "Eu112": [0.38, 3.56, 1.07]}}, "gap_in_hse06_ev": 4.67, "gap_in_r2scan_ev": 3.72, "levels": [{"charges": "+1/0", "above_valence_edge_in_hse06_ev": 0.38, "below_conduction_edge_in_hse06_ev": 4.29, "above_valence_edge_in_r2scan_ev": -0.21, "notes_on_hse06": ["Here the spin changes on the atoms beside the Eu, and hardly on the Eu itself."]}, {"charges": "0/−1", "above_valence_edge_in_hse06_ev": 2.92, "below_conduction_edge_in_hse06_ev": 1.74, "above_valence_edge_in_r2scan_ev": 2.38}], "vertical_levels": [{"from_charge": "+1", "to_charge": "0", "above_valence_edge_in_hse06_ev": 1.3, "below_conduction_edge_in_hse06_ev": 3.37}, {"from_charge": "0", "to_charge": "+1", "above_valence_edge_in_hse06_ev": -0.48, "below_conduction_edge_in_hse06_ev": 5.15, "notes_on_hse06": ["Here it lies within the valence band."]}, {"from_charge": "0", "to_charge": "−1", "above_valence_edge_in_hse06_ev": 4.0, "below_conduction_edge_in_hse06_ev": 0.67}, {"from_charge": "−1", "to_charge": "0", "above_valence_edge_in_hse06_ev": 1.84, "below_conduction_edge_in_hse06_ev": 2.83}], "states_in_hse06": [{"charge": "+1", "unpaired_electrons": 7, "carriers": "on or beside the defect", "lowest_of_the_charges_tried_at_fermi_levels": "below 0.38 eV", "formation_energy_in_r2scan_ev": 1.8, "correction_included_in_hse06_ev": 0.49, "bonds_of_the_added_Eu": "N at 2.15, N at 2.18, O at 2.33, O at 2.41, O at 2.42, O at 2.64, N at 3.13 Å", "atoms_with_most_spin": [{"atom": "Eu112", "spin": 6.18}, {"atom": "N52", "spin": 0.64, "from_the_added_atom_angstrom": 2.2, "bonds": "Al at 1.93, Al at 1.94, Al at 2.05, Eu at 2.15 Å"}], "other_minima": [{"uncorrected_energy_over_this_in_hse06_ev": -0.38, "unpaired_electrons": 7, "carriers": "some trapped elsewhere in the film"}], "unpaired_electrons_tried_in_either_method": [7], "starts": {"HSE06": 4, "r²SCAN": 13}, "largest_force_ev_per_angstrom": 0.011, "relaxed_positions_of_atoms_that_moved_over_0.15_angstrom": {"Al6": [7.97, 0.77, 0.98], "Al7": [3.07, 2.49, 2.72], "Al10": [9.34, 9.27, 2.26], "Al13": [5.92, 3.07, 1.42], "Al15": [10.43, 1.68, 1.81], "Al17": [7.33, 10.31, 3.81], "Al23": [5.27, 0.2, 1.93], "Al24": [8.87, 4.04, 2.03], "Al30": [2.57, 6.6, 10.12], "Al33": [1.43, 9.04, -0.22], "Al36": [10.18, 6.86, 0.72], "Al46": [3.8, 4.49, 1.03], "N52": [2.56, 3.01, 0.93], "N53": [9.52, 5.11, 0.55], "N57": [5.06, 3.87, 10.32], "N58": [6.03, 1.35, 0.62], "N62": [7.49, 9.9, 2.05], "O64": [4.49, 3.53, 2.44], "O73": [2.14, 5.01, 9.48], "O75": [9.93, 10.6, 1.39], "O80": [4.71, 6.67, 10.0], "O87": [1.9, 0.12, 0.44], "O91": [3.65, 0.89, 2.28], "O95": [0.75, 1.54, 8.41], "O100": [1.02, 0.94, 2.93], "O102": [8.99, 8.01, 1.07], "O105": [10.88, 2.25, 0.12], "O110": [8.68, 2.27, 1.6], "Eu112": [0.8, 4.25, 0.81]}}, {"charge": "0", "unpaired_electrons": 6, "carriers": "on or beside the defect", "lowest_of_the_charges_tried_at_fermi_levels": "above 0.38 eV and below 2.92 eV", "formation_energy_in_r2scan_ev": 1.59, "bonds_of_the_added_Eu": "N at 2.15, N at 2.26, O at 2.41, O at 2.45, O at 2.46, O at 2.62, O at 3.02, N at 3.04 Å", "atoms_with_most_spin": [{"atom": "Eu112", "spin": 6.17}], "unpaired_electrons_tried_in_either_method": [6], "starts": {"HSE06": 1, "r²SCAN": 8}, "largest_force_ev_per_angstrom": 0.051, "relaxed_positions_of_atoms_that_moved_over_0.15_angstrom": {"Al6": [7.97, 0.77, 0.98], "Al7": [3.07, 2.48, 2.63], "Al10": [9.34, 9.27, 2.26], "Al13": [5.92, 3.07, 1.45], "Al15": [10.42, 1.7, 1.81], "Al17": [7.33, 10.32, 3.81], "Al23": [5.26, 0.19, 1.94], "Al24": [8.87, 4.06, 2.0], "Al30": [2.57, 6.59, 10.11], "Al33": [1.44, 9.04, -0.21], "Al36": [10.16, 6.84, 0.72], "Al46": [3.78, 4.4, 1.02], "N52": [2.55, 2.99, 0.92], "N53": [9.47, 5.12, 0.55], "N57": [5.09, 3.87, 10.33], "N58": [6.02, 1.34, 0.63], "N59": [2.85, 8.2, 9.34], "N62": [7.48, 9.89, 2.05], "O64": [4.52, 3.52, 2.47], "O73": [2.18, 5.02, 9.43], "O75": [9.91, 10.61, 1.39], "O80": [4.73, 6.68, 10.0], "O91": [3.65, 0.83, 2.34], "O95": [0.76, 1.56, 8.43], "O100": [0.99, 0.92, 2.93], "O102": [8.99, 8.02, 1.07], "O105": [10.85, 2.25, 0.13], "O110": [8.66, 2.28, 1.59], "Eu112": [0.85, 4.3, 0.83]}}, {"charge": "−1", "unpaired_electrons": 7, "carriers": "on or beside the defect", "lowest_of_the_charges_tried_at_fermi_levels": "above 2.92 eV", "formation_energy_in_r2scan_ev": 3.98, "correction_included_in_hse06_ev": -0.06, "bonds_of_the_added_Eu": "N at 2.29, N at 2.39, O at 2.51, O at 2.56, O at 2.64, O at 2.64, O at 2.90, N at 2.96 Å", "atoms_with_most_spin": [{"atom": "Eu112", "spin": 6.91}], "unpaired_electrons_tried_in_either_method": [7], "starts": {"HSE06": 1, "r²SCAN": 9}, "largest_force_ev_per_angstrom": 0.046, "relaxed_positions_of_atoms_that_moved_over_0.15_angstrom": {"Al6": [7.97, 0.77, 0.97], "Al7": [3.07, 2.45, 2.6], "Al10": [9.33, 9.26, 2.26], "Al13": [5.94, 3.06, 1.47], "Al15": [10.42, 1.73, 1.78], "Al17": [7.33, 10.31, 3.81], "Al23": [5.27, 0.17, 1.93], "Al24": [8.87, 4.06, 1.98], "Al30": [2.64, 6.58, 10.1], "Al33": [1.45, 9.01, -0.22], "Al36": [10.15, 6.81, 0.72], "Al46": [3.79, 4.36, 1.02], "N52": [2.66, 2.9, 0.87], "N53": [9.38, 5.15, 0.57], "N57": [5.13, 3.87, 10.35], "N58": [6.0, 1.33, 0.63], "N59": [2.87, 8.2, 9.32], "N62": [7.47, 9.88, 2.05], "O64": [4.53, 3.51, 2.49], "O67": [4.78, -0.63, 8.49], "O71": [7.29, 5.75, 9.17], "O73": [2.3, 5.06, 9.33], "O75": [9.89, 10.63, 1.43], "O77": [0.7, 7.05, 10.32], "O80": [4.75, 6.69, 9.98], "O84": [2.68, 9.96, 4.09], "O85": [5.89, 0.93, 3.68], "O87": [1.93, 0.09, 0.43], "O89": [7.09, 4.01, 2.31], "O91": [3.67, 0.78, 2.39], "O95": [0.77, 1.53, 8.39], "O100": [1.0, 0.92, 2.9], "O102": [9.01, 8.04, 1.05], "O105": [10.88, 2.19, 0.1], "O110": [8.64, 2.3, 1.48], "Eu112": [0.91, 4.39, 0.79]}}]}